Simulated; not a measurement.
{"series": "Li on Sc's site in different crystals", "what_changes": "the host, in order of its band gap", "about": "These values are gathered from the members' own records, and the series may have further members that aren't given here. A pair of members is compared in the methods that have both. The methods disagree on it if two put it in opposite orders, each by more than any stated margin, and it's otherwise too close to tell if one is within that margin. Signs are counted likewise. A percentage is null where the mean size is within the margin. Agreement between methods doesn't show that they're right.", "quantities": [{"quantity": "the acceptor level, at which it turns negative, in eV above the valence-band top", "methods_and_checks": ["Each member is one guest atom in a supercell at one k-point, corrected for the cell's size, and usually by a larger cell in r²SCAN, which in narrow gaps has four. With VASP its structures were searched for in PBEsol and relaxed in r²SCAN, with rVV10 where that is named. The hybrids HSE06 and DD-RSH-CAM, in our DFT code, start mainly from those and from each other's, and r²SCAN's levels are set against HSE06's band edges, so the three aren't independent. Spin–orbit coupling is left out. Where an element has several sites, members may be on different ones. A value that isn't settled is left out, and the members' own records have further doubts. On 104 measured levels r²SCAN was 14% of the gap off on average, which passed our mark. It missed on 3d metals on a site and in Ge. On 105 measured levels HSE06 was 13% of the gap off on average, which passed our mark. It missed on 3d metals on a site, on interstitials and in Ge. On 98 measured levels DD-RSH-CAM was 16% of the gap off on average, which passed our mark. It missed on 3d metals on a site, on interstitials, in Ge, on single acceptors, on interstitial hydrogen and on 3d metals. The tests of the method as it's run here weren't blind: the calculation, and our rules for which values count, were refined after results on those cases had been seen, though nothing was fitted to them. In earlier blind tests against measurement, all three passed our mark on hydrogen and missed it on single donors, and r²SCAN passed it on 3d metals and missed it on single acceptors. A level in the gap is never negative, so the tally of signs says nothing here."], "members": [{"member": "Sc2O3 (Ia-3)", "note": "It is (+2/−2) in HSE06. It is (+2/−1) in DD-RSH-CAM. It isn't settled in r²SCAN.", "HSE06": 1.16, "DD-RSH-CAM": 1.98}, {"member": "ScAl7N8 (Cm)", "note": "It isn't settled in r²SCAN. In HSE06 and DD-RSH-CAM a state came from a start with a further trapped hole, which r²SCAN wasn't given. It was also given starting structures that our other runs suggested, which other members may have lacked.", "HSE06": 1.31, "DD-RSH-CAM": 1.94}], "agreement": {"margin": 0.05, "DD-RSH-CAM against HSE06": {"on_each_member's_sign": {"agree": 2, "disagree": 0}, "on_each_pair's_order": {"agree": 0, "disagree": 0, "too_close_to_tell": 1}, "mean_difference": 0.725, "mean_absolute_difference_as_percent_of_the_mean_size": 58.7, "mean_absolute_difference_in_changes_between_members_as_percent_of_their_mean_size": 126.7}}}, {"quantity": "formation energy from the elements at 0 K, with the Fermi level in mid-gap, in eV", "methods_and_checks": ["The guest comes from its element at 0 K, and any atom that it replaces returns to its own, so no compound limits their chemical potentials. The Fermi level is in the middle of HSE06's gap, and each method has its own lowest charge there. The elements have r²SCAN's structures and magnetic orders in each method, but for weak moments and moves worth under 0.05 eV, and any change that r²SCAN found in a larger supercell is added in each. Unless it's noted otherwise, the r²SCAN and rev-vdW-DF2 values are VASP's, shifted by our DFT code's difference from it on single points in r²SCAN. The HSE06 value comes from the same code and supercells as its levels, with no dispersion forces. The rev-vdW-DF2 value comes from single points in VASP on r²SCAN's structures and spins, at each charge within 0.5 eV of the lowest in r²SCAN. HSE06's and rev-vdW-DF2's formation energies haven't been checked against measurements."], "members": [{"member": "Sc2O3 (Ia-3)", "note": "HSE06's value rests on elemental Sc, and a hybrid is poorly suited to a metal with partly filled d bands.", "r²SCAN": 5.68, "HSE06": 5.94, "rev-vdW-DF2": 5.1}, {"member": "ScAl7N8 (Cm)", "note": "In HSE06 and DD-RSH-CAM a state came from a start with a further trapped hole, which r²SCAN wasn't given. It was also given starting structures that our other runs suggested, which other members may have lacked.", "r²SCAN": 4.24, "rev-vdW-DF2": 3.89}], "agreement": {"margin": 0.1, "all methods": {"on_each_member's_sign": {"agree": 2, "disagree": 0}, "on_each_pair's_order": {"agree": 1, "disagree": 0}}, "rev-vdW-DF2 against r²SCAN": {"on_each_member's_sign": {"agree": 2, "disagree": 0}, "on_each_pair's_order": {"agree": 1, "disagree": 0}, "mean_difference": -0.465, "mean_absolute_difference_as_percent_of_the_mean_size": 9.4, "mean_absolute_difference_in_changes_between_members_as_percent_of_their_mean_size": 16.0}}}]}